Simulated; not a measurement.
{"formula": "La6Ru3Au", "space_group": "P2_1/m", "property": "plasma frequency and Fermi velocity", "method": {"name": "r²SCAN", "program": "The DFT code and BoltzTraP2 26.3.1", "known_error": "In our tests on 28 metals, its plasma frequencies missed the measured ones by 13% in the median and were mostly too high, most of all in the magnets Fe and FeSn, at 1.7 and 2.6 times the measured."}, "notes": ["BoltzTraP2 interpolated the bands from 1955 irreducible k-points. The sums over the Fermi surface are at 300 K, without spin–orbit coupling. The plasma frequency is Drude's, unscreened. All electrons are taken to have one mean free path λ, which isn't calculated. Correlations that make electrons heavier are left out."], "values": {"plasma_frequency_eV": 1.93, "rms_fermi_velocity_1e5_m_per_s": 2.52, "resistivity_times_mean_free_path_1e-16_ohm_m2": 36.3, "lowest_plasma_frequency_eV": 1.84, "highest_plasma_frequency_eV": 2.09, "resistivity_times_mean_free_path_along_best_axis_1e-16_ohm_m2": 31.3, "resistivity_times_mean_free_path_along_worst_axis_1e-16_ohm_m2": 40.5}, "structure": {"cell": {"a": 12.091, "b": 4.222, "c": 11.989, "beta": 109.53}, "sites": [["La", "2e", 0.0496, 0.25, 0.4007], ["La", "2e", 0.1071, 0.25, 0.9423], ["La", "2e", 0.3765, 0.25, 0.5488], ["La", "2e", 0.5678, 0.25, 0.9073], ["La", "2e", 0.734, 0.25, 0.2394], ["La", "2e", 0.7866, 0.25, 0.7378], ["Ru", "2e", 0.0378, 0.25, 0.1769], ["Ru", "2e", 0.3413, 0.25, 0.9046], ["Ru", "2e", 0.7878, 0.25, 0.4895], ["Au", "2e", 0.4304, 0.25, 0.3]], "relaxed_in": "r²SCAN", "starting_structure": "a calculated one from the Alexandria database"}, "ground_state": {"method": "r²SCAN", "program": "dft", "energy_above_hull_meV_per_atom": 34, "magnetic_order": "none"}, "notes_on_the_results": {"notes": ["The plasma frequency is 2.09 eV at 15° from [101], 1.86 at 15° from [10−1] and 1.84 along b, with a root mean square of 1.93. On their own k-mesh, these sums have 0.65 states per eV and atom at the Fermi level.", "The resistivity times λ is 31.3 × 10⁻¹⁶ Ω m² at 15° from [101], 38.6 at 14° from [10−1] and 40.5 along b, with a harmonic mean of 36.3."]}, "run_times": {"this_property": ["r²SCAN single point with band energies, 12 runs (20 atoms, 84 k-points): from 22 s (bands at 44 k-points) to 2.4 min (bands at 378 k-points) on 16 vCPUs, summing to 19 min.", "BoltzTraP2, band interpolation and Boltzmann transport, 5 runs (20 atoms, 9 bands): from 3 s (44 irreducible k-points) to 29 s (1,955 irreducible k-points) on 4 vCPUs (AMD EPYC), summing to 44 s.", "Together these used 5.0 vCPU-hours."]}}